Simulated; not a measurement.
{"formula": "Ag6AuF12", "space_group": "P-1", "property": "magnetic ordering temperature, exchange couplings and magnons", "method": {"name": "r²SCAN fit to collinear orders' energies, with a classical Monte Carlo", "program": "The DFT code and UppASD 6.0.2", "known_error": "Our tests had too few crystals with such spins to give its error."}, "notes": ["Those differ slightly, which adds to the error of any difference between the runs, and can by itself fail a check.", "These values belong to the calculated collinear order, which may well not be the real one, and another order would have others.", "The couplings are from the energies of collinear orders, with the relaxed crystal held. 22 runs were made, in cells of up to 38 atoms. The k-meshes have 72 to 150 points.", "The Curie–Weiss temperature is much rougher than an ordering temperature, and can have the wrong sign where couplings compete.", "A coupling's neighbours are the number of such pairs that an atom of its first site has, on average.", "With the same couplings, quantum spins S would have mean-field and Curie–Weiss temperatures (S + 1)/S times as large as these classical ones.", "An element's sites are numbered as they come in the structure.", "The values leave out spin–orbit coupling.", "The remaining notes are on the crystal's structure and ground state.", "r²SCAN can choose the wrong magnetic order, or give one to a crystal that really has none."], "caution": "Some of these results are doubtful; see the notes after them.", "values": {"curie_temperature_K": null, "mean_field_temperature_K": null, "curie_weiss_temperature_K": 154, "model_keeps_the_order": null, "magnon_bandwidth_meV": null, "mean_spins_with_what_they_induce_μB": {"Ag1": 0.5}, "chief_couplings": [{"pair": "Ag1–Ag1", "distance_Å": 5.68, "neighbours": 1, "J_meV": 1.4}, {"pair": "Ag1–Ag1", "distance_Å": 6.43, "neighbours": 1, "J_meV": -1.6}, {"pair": "Ag1–Ag1", "distance_Å": 6.54, "neighbours": 1, "J_meV": 40.1}]}, "structure": {"cell": {"a": 6.541, "b": 6.545, "c": 7.154, "alpha": 100.49, "beta": 102.78, "gamma": 97.16}, "sites": [["Ag", "2i", 0.1374, 0.3074, 0.5998], ["Ag", "2i", 0.311, 0.599, 0.1407], ["Ag", "2i", 0.3984, 0.8429, 0.6719], ["Au", "1a", 0, 0, 0], ["F", "2i", 0.0509, 0.8984, 0.6465], ["F", "2i", 0.0541, 0.2914, 0.9715], ["F", "2i", 0.1485, 0.5881, 0.3813], ["F", "2i", 0.305, 0.9887, 0.0739], ["F", "2i", 0.3421, 0.5429, 0.8291], ["F", "2i", 0.4165, 0.1925, 0.5821]], "relaxed_in": "r²SCAN", "starting_structure": "a calculated one from the Alexandria database"}, "ground_state": {"method": "r²SCAN", "program": "dft", "energy_above_hull_meV_per_atom": 38, "magnetic_order": "ferromagnetic", "kind_of_order_is_decided_in_this_method": false}, "notes_on_the_results": {"notes": ["They are fitted to E = −Σ J e·e over pairs of unit vectors, so a positive J favours parallel spins. There are 7 couplings, out to 6.5 Å, which take in those of longer bonds. Of the couplings, 4 are too small to tell from none, and taken as none. The fit misses the energies by 1.0 meV per spin, where those energies span 45 meV per spin. So large a misfit could hide weak couplings that matter, so the results are rough. In this method it is a metal, whose couplings can reach much further than these cells show, so the fit is rougher than an insulator's. Divalent silver is like divalent copper, for which KCuF₃ came out over four times too warm, and it has hardly been tested here.", "All of one atom's couplings add up to: Ag1 +39.9 meV.", "Cooled in UppASD, the model ends in a spiral or canted state, 1.6 meV per spin below this order. That gain is 7.5% of the cooled state's energy. In that state the Ag1–Ag1 pairs at 6.43 Å that are parallel in this order have a mean cosine of −1.00. The gain is under twice what the fit misses its own energies by, so it doesn't show which state is really lower.", "In a classical Monte Carlo (UppASD) the cooled state orders at 11 K, against 167 K in mean field. Since that state isn't the collinear order that was calculated, neither of its temperatures is given as a value. In one direction its order has next to no stiffness, since its layers or chains are hardly coupled or since couplings cancel, and a lone layer or chain of such spins never quite orders. So the Monte Carlo's figure is only an estimate: the temperature at which the order spreads across the finite sample that was simulated, or across one of its layers. Whether and where the real crystal orders would depend on its anisotropy and on quantum fluctuations, which are left out.", "The remaining notes are on the crystal's structure and ground state.", "The magnetic order is undecided, since the lowest states are too close to rank with confidence.", "Without a U, the gap in r²SCAN of a compound with moments on an open d shell can be several times too narrow."]}, "run_times": {"this_property": ["r²SCAN single point (19 atoms, 150 k-points, spin-polarised): 2.0 min on 16 vCPUs (AMD EPYC).", "r²SCAN single point, 21 runs (spin-polarised): from 34 s (19 atoms, 150 k-points) to 2.6 min (38 atoms, 80 k-points) on 16 vCPUs (AMD EPYC), summing to 29 min.", "UppASD, classical Heisenberg Monte Carlo temperature scan with the model's ground state (2 spins and 3 couplings per cell, supercells of some thousands of spins): 46 s on 16 vCPUs (Intel Xeon).", "Together these used 8.4 vCPU-hours."]}}